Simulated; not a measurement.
{"formula": "MgSi23", "space_group": "Pm-3n", "property": "phonon spectrum", "method": {"name": "harmonic phonons by finite displacements in r²SCAN", "program": "The DFT code for the forces and phonopy 4.13 for the interpolation, with our own scripts for the force constants and sums", "known_error": "In our tests on crystals that r²SCAN makes metals without moments, the entropy at 298 K was typically 2% from the measured one and at worst 13% too low (13 crystals), the highest optical frequency at Γ, without any longitudinal shift, typically 4% and at worst 14% (14), and the zone's boundary wasn't tested."}, "notes": ["The force constants are from frozen waves at 4 distinct wavevectors, on a superlattice that is at least 20 Å across.", "The electrons are smeared by 0.15 eV, which weakens any anomaly that comes from the Fermi surface.", "The sums over the modes are given whether or not the crystal survives to each temperature, and leave out anharmonicity, thermal expansion and the electrons' part.", "The k-points can move a metal's low modes far: in our tests a denser mesh raised one by half in one metal, and made a large imaginary one real in another.", "An instability that the Fermi surface causes between the calculated wavevectors could be missed, as could a weak one to a uniform strain.", "The Debye temperature is that of a Debye spectrum with the same mean frequency, and can lie far from the usual one, which rests on the sound waves.", "The dispersion's lines are in the reciprocal axes of the conventional cell, and run from Γ up to the wave that doubles the primitive cell. A point with * is interpolated, which is least sure for the lowest branches, and can make a real mode imaginary. Only the lowest and the highest modes are listed, and … stands for the rest."], "caution": "Some of these results are doubtful; see the notes after them.", "structure": {"cell": {"a": 10.193}, "sites": [["Mg", "2a", 0, 0, 0], ["Si", "6c", 0.25, 0, 0.5], ["Si", "16i", 0.183, 0.183, 0.183], ["Si", "24k", 0, 0.3079, 0.117]], "relaxed_in": "r²SCAN", "starting_structure": "a calculated one from the Alexandria database"}, "values": {"has_imaginary_modes": false, "highest_frequency_cm-1": 480, "optical_frequencies_at_gamma_cm-1": [83, 83, 83, 84, 84, 84, 115, 115, 115, 128, 128, 128, 140, 140, 140, 140, 140, 140, 144, 147, 147, 148, 148, 148, 161, 161, 168, 168, 168, 171, 171, 171, 172, 172, 172, 173, 173, 173, 176, 184, 184, 185, 185, 185, 186, 186, 186, 194, 194, 194, 225, 225, 237, 241, 241, 241, 301, 301, 301, 303, 303, 303, 303, 303, 308, 322, 322, 322, 332, 358, 358, 358, 363, 363, 363, 374, 374, 374, 381, 385, 399, 399, 399, 408, 408, 408, 414, 414, 415, 415, 415, 423, 431, 433, 433, 433, 435, 435, 435, 441, 441, 446, 446, 446, 448, 448, 448, 456, 456, 456, 456, 458, 458, 458, 459, 459, 459, 461, 461, 461, 465, 465, 465, 465, 465, 465, 465, 465, 466, 466, 466, 468, 468, 468, 469, 469, 470, 470, 470, 480, 480], "frequencies_at_zone_boundary_cm-1": {"X": [72, 72, 73, 73, 85, 85, 88, 88, 89, 89, 125, 125, 128, 128, 128, 128, 133, 133, 138, 138, 139, 139, 149, 149, 149, 149, 154, 154, 160, 160, 166, 166, 167, 167, 172, 172, 174, 174, 175, 175, 178, 178, 181, 181, 182, 182, 185, 185, 186, 186, 187, 187, 196, 196, 243, 243, 257, 257, 264, 264, 272, 272, 306, 306, 306, 306, 319, 319, 335, 335, 343, 343, 353, 353, 356, 356, 365, 365, 370, 370, 371, 371, 388, 388, 403, 403, 408, 408, 408, 408, 415, 415, 417, 417, 430, 430, 432, 432, 435, 435, 440, 440, 443, 443, 446, 446, 449, 449, 451, 451, 453, 453, 453, 453, 457, 457, 459, 459, 459, 459, 461, 461, 461, 461, 463, 463, 465, 465, 466, 466, 466, 466, 467, 467, 468, 468, 468, 468, 469, 469, 471, 471, 476, 476], "M": [74, 76, 79, 79, 85, 86, 100, 101, 102, 102, 105, 106, 106, 108, 124, 133, 133, 136, 145, 145, 146, 146, 149, 150, 159, 159, 160, 160, 164, 167, 167, 168, 170, 170, 171, 172, 176, 176, 176, 178, 178, 179, 180, 180, 180, 183, 184, 184, 185, 186, 186, 190, 190, 193, 193, 197, 259, 265, 265, 273, 283, 285, 285, 305, 313, 326, 330, 330, 336, 342, 342, 344, 344, 347, 356, 360, 361, 361, 363, 368, 373, 373, 388, 388, 392, 400, 404, 408, 410, 410, 415, 416, 418, 426, 427, 427, 430, 433, 437, 437, 439, 444, 444, 446, 448, 448, 448, 449, 451, 453, 453, 453, 453, 454, 454, 457, 457, 459, 460, 460, 460, 460, 461, 462, 464, 464, 466, 466, 466, 466, 467, 467, 467, 467, 467, 468, 468, 469, 469, 469, 470, 472, 472, 475], "R": [81, 81, 81, 81, 81, 81, 115, 115, 115, 115, 115, 115, 118, 118, 118, 118, 118, 118, 124, 124, 124, 124, 163, 163, 164, 164, 164, 164, 164, 164, 170, 170, 170, 170, 170, 170, 178, 178, 178, 178, 179, 179, 179, 179, 179, 179, 190, 190, 190, 190, 190, 190, 215, 215, 215, 215, 215, 215, 222, 222, 326, 326, 326, 326, 326, 326, 330, 330, 330, 330, 342, 342, 342, 342, 342, 342, 353, 353, 380, 380, 380, 380, 380, 380, 384, 384, 411, 411, 411, 411, 411, 411, 427, 427, 427, 427, 427, 427, 441, 441, 446, 446, 446, 446, 446, 446, 449, 449, 449, 449, 452, 452, 452, 452, 452, 452, 460, 460, 460, 460, 460, 460, 461, 461, 465, 465, 465, 465, 468, 468, 468, 468, 468, 468, 468, 468, 468, 468, 470, 470, 470, 470, 470, 470]}, "dispersion_cm-1": {"(ζ, 0, 0)": {"ζ = 0": [0, 0, 0, 83, 83, 83, 84, 84, 84, 115, 115, 115, 128, 128, 128, 140, 140, 140, 140, 140, 140, 144, 147, 147, 148, 148, 148, 161, 161, 168, 168, 168, 171, 171, 171, 172, 172, 172, 173, 173, 173, "…", 468, 468, 468, 469, 469, 470, 470, 470, 480, 480], "ζ = 1/4*": [40, 40, 65, 82, 82, 85, 85, 85, 87, 106, 106, 117, 126, 126, 131, 134, 135, 140, 140, 140, 143, "…", 469, 470, 470, 478, 479], "ζ = 1/2": [72, 72, 73, 73, 85, 85, 88, 88, 89, 89, 125, 125, 128, 128, 128, 128, 133, 133, 138, 138, 139, 139, 149, 149, 149, 149, 154, 154, 160, 160, "…", 468, 468, 468, 468, 469, 469, 471, 471, 476, 476]}, "(ζ, ζ, 0)": {"ζ = 0": [0, 0, 0, 83, 83, 83, 84, 84, 84, 115, 115, 115, 128, 128, 128, 140, 140, 140, 140, 140, 140, 144, 147, 147, 148, 148, 148, 161, 161, 168, 168, 168, 171, 171, 171, 172, 172, 172, 173, 173, 173, "…", 468, 468, 468, 469, 469, 470, 470, 470, 480, 480], "ζ = 1/4*": [51, 55, 81, 82, 83, 85, 86, 86, 99, 109, 109, 111, 113, 126, 129, "…", 470, 470, 471, 477, 477], "ζ = 1/2": [74, 76, 79, 79, 85, 86, 100, 101, 102, 102, 105, 106, 106, 108, 124, 133, 133, 136, 145, 145, "…", 469, 469, 470, 472, 472, 475]}, "(ζ, ζ, ζ)": {"ζ = 0": [0, 0, 0, 83, 83, 83, 84, 84, 84, 115, 115, 115, 128, 128, 128, 140, 140, 140, 140, 140, 140, 144, 147, 147, 148, 148, 148, 161, 161, 168, 168, 168, 171, 171, 171, 172, 172, 172, 173, 173, 173, "…", 468, 468, 468, 469, 469, 470, 470, 470, 480, 480], "ζ = 1/4*": [62, 62, 79, 83, 83, 84, 87, 87, 111, 111, 112, 112, 116, 120, 120, 130, 130, 134, 136, 136, 139, 145, 145, "…", 468, 468, 469, 469, 470, 471, 476, 476], "ζ = 1/2": [81, 81, 81, 81, 81, 81, 115, 115, 115, 115, 115, 115, 118, 118, 118, 118, 118, 118, 124, 124, 124, 124, 163, 163, 164, 164, 164, 164, 164, 164, 170, 170, 170, 170, 170, 170, 178, 178, 178, 178, 179, 179, 179, 179, 179, 179, 190, 190, 190, 190, 190, 190, 215, 215, 215, 215, 215, 215, 222, 222, 326, 326, 326, 326, 326, 326, 330, 330, 330, 330, 342, 342, 342, 342, 342, 342, "…", 461, 461, 465, 465, 465, 465, 468, 468, 468, 468, 468, 468, 468, 468, 468, 468, 470, 470, 470, 470, 470, 470]}}, "density_of_states": {"bin_width_cm-1": 25, "percent_of_modes": [0, 0, 1, 5, 4, 6, 10, 11, 1, 1, 2, 2, 3, 4, 6, 3, 6, 10, 24, 1]}, "mean_frequency_cm-1": 309, "mean_frequency_by_element_cm-1": {"Mg": 85, "Si": 319}, "debye_temperature_of_the_mean_frequency_K": 593, "widest_gap_cm-1": 0, "zero_point_energy_meV_per_atom": 57.5, "vibrational_free_energy_meV_per_atom": {"50 K": 57, "100 K": 56, "200 K": 46, "298 K": 29, "600 K": -63, "1000 K": -241}, "vibrational_entropy_J_per_K_mol_atoms": {"50 K": 1.1, "100 K": 4.8, "200 K": 13.4, "298 K": 20.8, "600 K": 36.4, "1000 K": 48.7}, "isochoric_heat_capacity_J_per_K_mol_atoms": {"50 K": 2.9, "100 K": 8.3, "200 K": 16.5, "298 K": 20.3, "600 K": 23.6, "1000 K": 24.5}, "isochoric_specific_heat_at_298_K_J_per_g_K": 0.728, "mean_on_site_force_constant_N_per_m": {"Mg": 11, "Si": 198}, "rms_displacement_along_one_axis_at_298_K_Å": {"Mg": 0.207, "Si": 0.08}, "rms_displacement_along_one_axis_at_0_K_Å": {"Mg": 0.091, "Si": 0.049}}, "ground_state": {"method": "r²SCAN", "program": "dft", "energy_above_hull_meV_per_atom": 128, "magnetic_order": "none"}, "notes_on_the_results": {"notes": ["The zone's boundary is listed only where a wave doubles the cell. The softest mode there has 67% of its kinetic energy on Si and 33% on Mg, and moves the atoms mostly across the wavevector. Mg moves furthest.", "The spectrum has no gap wider than 6 cm⁻¹.", "It's calculated as a metal, without LO–TO splitting, so if the real crystal has a gap, the top of each band of modes may be too low.", "The remaining notes are on the crystal's structure and ground state.", "The ground state's bands, in r²SCAN, touch or overlap only slightly, and that functional can close a real gap."]}, "run_times": {"this_property": ["r²SCAN single point, 34 runs: from 20 s (48 atoms, 4×4×4 k-mesh) to 4.4 min (96 atoms, 32 k-points) on 16 vCPUs, summing to 59 min.", "phonopy, phonon spectrum and thermal properties from given force constants (48 atoms): 2 s on 4 vCPUs (AMD EPYC).", "phonopy, phonon density of states from given force constants (48 atoms): 2 s on 4 vCPUs (AMD EPYC).", "phonopy, phonon dispersion from given force constants (48 atoms): 2 s on 4 vCPUs (AMD EPYC).", "Together these used 16 vCPU-hours."]}}